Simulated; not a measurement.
{"series": "Cr through openings in monolayer 1T-HfSe₂", "what_changes": "the opening", "about": "These values are gathered from the members' own records, and the series may have further members that aren't given here. A pair of members is compared in the methods that have both. The methods disagree on it if two put it in opposite orders, each by more than any stated margin, and it's otherwise too close to tell if one is within that margin. Signs are counted likewise. A percentage is null where the mean size is within the margin. Agreement between methods doesn't show that they're right.", "quantities": [{"quantity": "the barrier for one neutral atom to pass through, from where it lands on the upper face (0 where it falls into the opening; a low one can hide a deep trap, as it leaves out the energy to get away), in eV", "methods_and_checks": ["Plane-wave PAW DFT in our DFT code, on a neutral, free-standing sheet. r²SCAN+rVV10 (in TaS₂ and NbS₂, rev-vdW-DF2) relaxed the minima and paths, which the learned potential PET-MAD-S 1.6 proposed, and the other functionals are single points at its structures. The barriers are unchecked, as we found no measured one for a metal's passage through a known opening. Against related measurements, mostly on supported sheets or bulk crystals, r²SCAN+rVV10 missed two of our marks. Taking a top under the free atom's energy plus 0.3 eV as passable, it gave 4 of 5 reported outcomes (3 of them inferred with DFT's help), but not the only one that was blocked, Au at bilayer silica. For K on graphene it gave a binding 46% (0.46 eV) stronger, and a height just over 7% lower, than those on graphite, against marks of 25% and 7%. It met our marks on 6 bond lengths in graphene's holes (1.2% off on average; 4 are EXAFS fits of N-doped carbon powders) and on adatoms' sites and magnetism (5 of 6 right, but not Co's site). The search can miss a lower path or minimum. A second one, with other random starts and twice the effort, moved 5 of 58 random cases' barriers by over 0.1 eV: one down by 0.4 eV (53%), and four up by 8 to 14%. Another learned potential led DFT to a barrier over 0.1 eV lower in 2 of 27 (by 4 to 5%), and to such a deeper minimum in 1 of 28 (by 7% of its binding). Cells about twice as large moved 10 barriers by 0.05 eV on average (1.5% of their mean, but 45% of the smallest), and their binding energies by up to 7%, though the cases that depend most on the k-mesh weren't among them. In 4 cases VASP, on the same structures, differed by up to 0.02 eV in the barrier (at most 8%) and up to 0.13 eV in the binding energy (29% of that one)."], "members": [{"member": "no defect", "note": "The finer k-mesh moved r²SCAN+rVV10's barrier from 2.30 to 2.76 eV, so it probably depends on the cell's size too. On that mesh the guest leaves a band partly filled, which at this coverage costs an energy that a lone atom wouldn't pay.", "r²SCAN+rVV10": 2.76, "HSE06+rVV10": 2.82, "rev-vdW-DF2": 2.35, "RPBE": 2.36}, {"member": "one Se vacancy in the upper face", "note": "From below the atom can stop at a height of -2.2 Å, but a way that never rises more than 0.1 eV above that leads on to a minimum that is 0.13 eV lower, in r²SCAN+rVV10 on the coarser k-mesh. So that minimum is taken as the landing. In r²SCAN+rVV10 the cell's moment is 4 μB at the upper landing and 6 at the top, so the barrier assumes that the spin changes freely on the way. The finer k-mesh moved r²SCAN+rVV10's barrier from 1.13 to 1.37 eV, so it probably depends on the cell's size too. On that mesh the guest leaves a band partly filled, which at this coverage costs an energy that a lone atom wouldn't pay.", "r²SCAN+rVV10": 1.37, "HSE06+rVV10": 1.5, "rev-vdW-DF2": 1.16, "RPBE": 1.43}, {"member": "two Se vacancies, one in each face and as close as they can be", "note": "In r²SCAN+rVV10 the cell's moment is 2 μB at the upper landing and 4 at the top, so the barrier assumes that the spin changes freely on the way. ", "r²SCAN+rVV10": 1.12, "HSE06+rVV10": 1.13, "rev-vdW-DF2": 0.93, "RPBE": 1.17}], "agreement": {"margin": 0.1, "all methods": {"on_each_member's_sign": {"agree": 3, "disagree": 0}, "on_each_pair's_order": {"agree": 3, "disagree": 0}}, "HSE06+rVV10 against r²SCAN+rVV10": {"on_each_member's_sign": {"agree": 3, "disagree": 0}, "on_each_pair's_order": {"agree": 3, "disagree": 0}, "mean_difference": 0.0667, "mean_absolute_difference_as_percent_of_the_mean_size": 3.8, "mean_absolute_difference_in_changes_between_members_as_percent_of_their_mean_size": 7.3}, "rev-vdW-DF2 against r²SCAN+rVV10": {"on_each_member's_sign": {"agree": 3, "disagree": 0}, "on_each_pair's_order": {"agree": 3, "disagree": 0}, "mean_difference": -0.27, "mean_absolute_difference_as_percent_of_the_mean_size": 15.4, "mean_absolute_difference_in_changes_between_members_as_percent_of_their_mean_size": 13.4}, "RPBE against r²SCAN+rVV10": {"on_each_member's_sign": {"agree": 3, "disagree": 0}, "on_each_pair's_order": {"agree": 3, "disagree": 0}, "mean_difference": -0.0967, "mean_absolute_difference_as_percent_of_the_mean_size": 9.7, "mean_absolute_difference_in_changes_between_members_as_percent_of_their_mean_size": 28.0}}}, {"quantity": "the atom's binding energy in the deepest minimum that was found at the opening with the sheet's atoms in their places, from the free atom (positive where it binds), in eV", "methods_and_checks": ["Plane-wave PAW DFT in our DFT code, on a neutral, free-standing sheet. r²SCAN+rVV10 (in TaS₂ and NbS₂, rev-vdW-DF2) relaxed the minima and paths, which the learned potential PET-MAD-S 1.6 proposed, and the other functionals are single points at its structures. The barriers are unchecked, as we found no measured one for a metal's passage through a known opening. Against related measurements, mostly on supported sheets or bulk crystals, r²SCAN+rVV10 missed two of our marks. Taking a top under the free atom's energy plus 0.3 eV as passable, it gave 4 of 5 reported outcomes (3 of them inferred with DFT's help), but not the only one that was blocked, Au at bilayer silica. For K on graphene it gave a binding 46% (0.46 eV) stronger, and a height just over 7% lower, than those on graphite, against marks of 25% and 7%. It met our marks on 6 bond lengths in graphene's holes (1.2% off on average; 4 are EXAFS fits of N-doped carbon powders) and on adatoms' sites and magnetism (5 of 6 right, but not Co's site). The search can miss a lower path or minimum. A second one, with other random starts and twice the effort, moved 5 of 58 random cases' barriers by over 0.1 eV: one down by 0.4 eV (53%), and four up by 8 to 14%. Another learned potential led DFT to a barrier over 0.1 eV lower in 2 of 27 (by 4 to 5%), and to such a deeper minimum in 1 of 28 (by 7% of its binding). Cells about twice as large moved 10 barriers by 0.05 eV on average (1.5% of their mean, but 45% of the smallest), and their binding energies by up to 7%, though the cases that depend most on the k-mesh weren't among them. In 4 cases VASP, on the same structures, differed by up to 0.02 eV in the barrier (at most 8%) and up to 0.13 eV in the binding energy (29% of that one)."], "members": [{"member": "no defect", "note": "The finer k-mesh moved r²SCAN+rVV10's barrier from 2.30 to 2.76 eV, so it probably depends on the cell's size too. On that mesh the guest leaves a band partly filled, which at this coverage costs an energy that a lone atom wouldn't pay.", "r²SCAN+rVV10": 2.18, "HSE06+rVV10": 2.04, "rev-vdW-DF2": 2.43, "RPBE": 1.89}, {"member": "one Se vacancy in the upper face", "note": "The finer k-mesh moved r²SCAN+rVV10's barrier from 1.13 to 1.37 eV, so it probably depends on the cell's size too. On that mesh the guest leaves a band partly filled, which at this coverage costs an energy that a lone atom wouldn't pay.", "r²SCAN+rVV10": 2.45, "HSE06+rVV10": 2.47, "rev-vdW-DF2": 2.33, "RPBE": 1.89}, {"member": "two Se vacancies, one in each face and as close as they can be", "r²SCAN+rVV10": 2.71, "HSE06+rVV10": 2.57, "rev-vdW-DF2": 2.7, "RPBE": 2.21}], "agreement": {"margin": 0.1, "all methods": {"on_each_member's_sign": {"agree": 3, "disagree": 0}, "on_each_pair's_order": {"agree": 1, "disagree": 0}}, "HSE06+rVV10 against r²SCAN+rVV10": {"on_each_member's_sign": {"agree": 3, "disagree": 0}, "on_each_pair's_order": {"disagree": 0, "too_close_to_tell": 1}, "mean_difference": -0.0867, "mean_absolute_difference_as_percent_of_the_mean_size": 4.1, "mean_absolute_difference_in_changes_between_members_as_percent_of_their_mean_size": 30.2}, "rev-vdW-DF2 against r²SCAN+rVV10": {"on_each_member's_sign": {"agree": 3, "disagree": 0}, "on_each_pair's_order": {"disagree": 0, "too_close_to_tell": 1}, "mean_difference": 0.04, "mean_absolute_difference_as_percent_of_the_mean_size": 5.2, "mean_absolute_difference_in_changes_between_members_as_percent_of_their_mean_size": 69.8}, "RPBE against r²SCAN+rVV10": {"on_each_member's_sign": {"agree": 3, "disagree": 0}, "on_each_pair's_order": {"disagree": 0, "too_close_to_tell": 1}, "mean_difference": -0.45, "mean_absolute_difference_as_percent_of_the_mean_size": 18.4, "mean_absolute_difference_in_changes_between_members_as_percent_of_their_mean_size": 50.9}}}]}